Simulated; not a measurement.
{"defect": "a vacancy of N", "passivant": "H and F", "place": "1.2 Å into the amorphous Si₃N₄ from interface 1, the Ga face, (0001), of GaN under Si₃N₄", "stack": "Si₃N₄ on the polar faces of GaN", "series": ["the passivants of one N vacancy (at N253, a vacancy of N) in a stack of Si₃N₄ on the polar faces of GaN, by the passivant", "H and F, at the vacancy that N253 leaves in a stack of Si₃N₄ on the polar faces of Al₀.₂₅Ga₀.₇₅N, and in stacks of the same bonding, by the channel's share of Al"], "model": "The clean cell has 292 atoms and is 11.5 × 11.5 Å in the plane. It repeats 12 Å of GaN and 11 Å of amorphous Si₃N₄, with no vacuum. In the plane the GaN has r²SCAN's lattice constant (a = 3.184 Å). The film is one small network of about 3.0 g/cm³, which stands in for the glass. 10% of its atoms are H, which its band edges and permittivity leave out. Interface 1 has 13 Ga–N bonds to the film. Interface 2 has seven N–Si bonds to the film, with three threefold N atoms left unbonded to it. Both faces' bonding was chosen by counting electrons, to fill every bond and to offset the crystal's polarisation. In r²SCAN the highest filled level, which lies mostly on N in the film, is 0.4 eV over the channel's valence edge. The cell has one twofold N atom, five fourfold N atoms and one fivefold Si atom. The cell is one of 48 networks that were annealed by switching bonds under a model of springs, with 21 H atoms on chosen sorts of site. The learned potential PET-MAD relaxed the lowest, and r²SCAN chose among eight for a low energy, a clean gap, a small field in the channel and a usual density. The cell was aged until 47 anneals and pushes with PET-MAD proposed nothing that r²SCAN put 0.01 eV lower. r²SCAN then relaxed its atoms and its period. A real interface has many local structures, and this is only one.", "method": "Plane-wave PAW DFT in our DFT code, with waves that fade out about a cutoff of 510 eV and end at 561, the one k-point (¼, ¼, ¼) and 0.01 eV of Gaussian smearing. The meta-GGA r²SCAN and the screened hybrid HSE06 each relaxed all the atoms, at a fixed lattice. The learned potential PET-MAD, which knows no charge, relaxed 72 starts of the bare defect and 56 with the passivant, and proposed their forms. Rough neutral single points, and then the relaxed states' orbitals, suggested which charges could be stable with the Fermi level between about 0.0 and 4.8 eV on HSE06's scale below. No charge past ±4 was tried, nor past ±2 in a cell that differs from the clean one only by an O atom or an added H. r²SCAN relaxed the likeliest forms, and any that were built by rule, with the charge +3, +2, +1, 0, −1, −2, −3 or −4 when bare and +3, +2, +1, 0 or −1 with the passivant. In each charge that the bare defect or the passivated one held, it also relaxed any new form among the lowest two that another learned potential found from those forms and 32 or more distortions. For the bare and the passivated defect that search had two rounds, whose starts and forms are counted together, repeats included. The second had more and other distortions, and handed up to twice as many forms to r²SCAN. HSE06 relaxed the lowest of them, and further starts. Each charge's lowest state was then solved again with a free spin and a search for lower electronic states. A charge counts only if it stays at the defect, and its periodic images are removed by this study's own solution of Komsa and Pasquarello's model for layered dielectrics. The single points are only of the charges that HSE06 holds. So small a cell can't show a shallow level. A layer's band edges are calculated apart, in the same functional on a k-mesh, and lined up by the potential at its inner atoms. They are the bulk material's, and lack a thin layer's confinement, though a monolayer's are those of the lone sheet. A crystal's have r²SCAN's shift from spin–orbit coupling, which nothing else has, and a glass's lie in the tails of its bands. No energy has vibrations or temperature.", "known_errors": "Against 10 measured activation energies of H₂'s reaction with dangling bonds and of the H's loss, with zero-point terms, HSE06 was 0.35 eV off on average (16% of their size). That missed our marks, but beat predicting no change between like cases. The others' mean misses were: HISS 0.36 eV (17%), r²SCAN 0.39 eV (18%). At the Si and Ge of a channel, its barriers counted from H₂ in the gas were on average 0.33 eV too low (21%), and its energies to free an H atom 0.48 eV too high (18%). Some of the measured barriers count from H₂ dissolved in the oxide, which could move that first error by 0.1 eV (6%) either way. Those are all in Si, SiGe, SiC or SiO₂, and no other material's, passivant's or step's energy was checked. r²SCAN's anharmonic X–H stretches were on average 2.6% from 12 measured ones, some of them on free surfaces. That failed our check, as it did no better between like cases than predicting no change. Against 10 measured levels of dangling bonds at Si and SiC under SiO₂, HSE06 was 0.58 eV off on average (28% of the gap). That failed our check, as it did no better between like cases than predicting no change. On Si its +1/0 levels were on average 0.31 eV too low (28%), and its 0/−1 levels 0.13 eV too high (12%). On SiC those of a C adatom over a second-layer C, which may not be the measured centre, were 2.01 eV too high (62%). On the hollow site, which was tried afterwards, its +1/0 level was 0.43 eV too low (13%), and its 0/−1 level 0.92 eV too high (28%). Against 46 measured levels of main-group defects in bulk crystals, placed in the middle of such stacks' channels, HSE06 gave a value for 43, and was 0.13 eV off on average (7% of the gap). That missed our marks, but beat predicting no change between like cases. Against 24 measured levels of transition metals placed likewise, HSE06 was 0.18 eV off on average (13% of the gap). That passed our check. Against 9 measured levels in insulators, which are less surely assigned, HSE06 gave a value for 7, and was 0.54 eV off on average (8% of the insulator's calculated gap), mostly too low. That missed our marks, but beat predicting no change between like cases. Against 36 measured valence offsets at insulators, HSE06 was 0.73 eV off on average (36% of their size), mostly too low. That missed our marks, but beat predicting no change between like cases. HSE06's isotropic hyperfine couplings were a median of 22% from 9 measured ones. That missed our marks, but beat predicting no change between like cases. This stack's HSE06 barrier for holes from amorphous Si₃N₄ into GaN, at its (0001) face, is 0.10 eV (23%) over the median of 4 laboratories' measurements, which span 1.6 eV. This stack's HSE06 barrier for holes from GaN into amorphous Si₃N₄, at its (000-1) face, is 0.51 eV (11% of the latter layer's calculated gap) under the median of 2 laboratories' measurements. At the nitride's K centre (a dangling bond on Si with three N behind it), HSE06 had the neutral's spin on that Si, as measured, at 6 of 6 sites, and the measured negative U at 2 of 6 sites (with no value at 1). The mean of its two levels was 1.22 eV too low (27% of the gap). This is no independent check. A 4×4 k-mesh moved r²SCAN's formation energies of seven defects by up to 0.03 eV (about 1%) in a stack on Si that is 12 Å wide, and a Si vacancy's by 0.18 eV (about 5%) in one of 11 Å. The search for forms had one round unless the method says two, and it can miss a lower one, above all in a glass. After one round, a harder search put some charge over 0.1 eV lower in r²SCAN in 18 of 70 random defects, by 0.55 eV on average (19% of those formation energies) and up to 1.3. After two, a third round did so in 8 of 50 others, by 0.47 eV on average (23% of those formation energies) and up to 1.0. A state with fewer than two unpaired electrons had our DFT code's light search for lower electronic states, and its standard one lowered none of 180 such states. In 139 defects, VASP's r²SCAN levels on the same structures differed by 0.02 eV on average (0.8% of the first layer's HSE06 gap). In 73 cases drawn at random, a wider search from another seed found a passivated form over 0.1 eV lower in r²SCAN for 21, by up to 3.44 eV (74% of its binding energy). In 69 cases, VASP's r²SCAN binding energy on the same structures differed by 0.03 eV on average (0.5%).", "notes": ["In HSE06 the valence band of amorphous Si₃N₄ reaches into the gap of GaN, to 0.50 eV, so a level or a Fermi level under that lies in that band.", "Bare: The defect may have further levels in its own layer's wider gap, since a charge whose orbital lies in the bands of GaN can't be kept on it here.", "Bare: A level within about 1 eV of an edge of amorphous Si₃N₄ may be that of a carrier which the glass traps by itself, beside the defect.", "With the passivant: The defect may have further levels in its own layer's wider gap, since a charge whose orbital lies in the bands of GaN can't be kept on it here.", "With the passivant: A level within about 1 eV of an edge of amorphous Si₃N₄ may be that of a carrier which the glass traps by itself, beside the defect.", "With the passivant: At a level outside the gap of GaN, one of the two charges would in time give its carrier to those bands. It stays at the defect here, since this thin cell's gap is wider or its own atoms hold it."], "conventions": "Edges, levels and orbitals count from each functional's own valence edge of GaN, where that layer comes nearest to the bare defect. A built-in field makes that edge vary with depth, which moves any energy that changes the charge. A binding energy is what it takes to remove the passivant, and a reaction energy is negative where passivation gives energy off. An energy at an edge or at mid-gap has the Fermi level there in GaN, and each defect in its lowest held charge. Atoms keep their numbers in the clean stack, added ones follow those, and z runs across the layers. Each near atom is at its periodic image nearest the defect, so a bond may cross the cell's edge. An IAO charge is an atom's charge in our DFT code's intrinsic atomic orbitals.", "band_edges_eV": {"HSE06": {"GaN": {"valence": 0.0, "conduction": 3.21}, "amorphous Si₃N₄": {"valence": 0.5, "conduction": 4.94}}, "HISS": {"GaN": {"valence": 0.0, "conduction": 4.06}, "amorphous Si₃N₄": {"valence": 0.4, "conduction": 5.68}}, "TASK": {"GaN": {"valence": 0.0, "conduction": 3.11}, "amorphous Si₃N₄": {"valence": 0.57, "conduction": 5.08}}, "r²SCAN": {"GaN": {"valence": 0.0, "conduction": 2.36}, "amorphous Si₃N₄": {"valence": 0.56, "conduction": 4.12}}, "G₀W₀ from HSE06, in the bulk crystal, on HSE06's scale, with no like correction to the defect's levels": {"known_error": "G₀W₀'s edges aren't shown to be better than the hybrids'. It has no vertex terms or vibrations, its gap of Si is 1.41 eV, or 26% over the 1.12 measured at room temperature, and a start from r²SCAN made seven crystals' gaps 6 to 15% narrower.", "GaN": {"valence": -0.8, "conduction": 3.11}}}, "binding_energy_eV": {"against a free H atom and a free F atom": {"with both in charge +3": {"HSE06": 9.04, "HISS": 9.25, "r²SCAN": 9.3}, "with both in charge +1": {"HSE06": 7.88, "HISS": 8.31, "r²SCAN": 8.15}, "with both in charge 0": {"HSE06": 6.17, "HISS": 6.29, "r²SCAN": 6.44}, "with both in charge −1": {"HSE06": 6.19, "HISS": 6.53, "r²SCAN": 6.46}, "at the valence edge": {"HSE06": 9.04, "HISS": 9.25, "r²SCAN": 9.3}, "at mid-gap": {"HSE06": 7.88, "HISS": 8.31, "r²SCAN": 8.15}, "at the conduction edge": {"HSE06": 7.06, "HISS": 6.7, "r²SCAN": 7.86}}}, "reaction_energy_at_mid-gap_eV": {"exchanging atoms with H₂ molecules and F₂ molecules": {"HSE06": -4.83, "HISS": -5.4, "r²SCAN": -4.96}, "from HF": {"HSE06": -1.93, "HISS": -2.36, "r²SCAN": -2.15}}, "effect on the gap of GaN": {"bare, it has a deep level in the gap; with the passivant, it has a deep level in the gap": ["HSE06", "HISS", "TASK", "r²SCAN"]}, "lowest_held_charges_as_the_Fermi_level_rises_through_that_gap": {"bare": {"HSE06": ["+3", "+1", "0", "−1"], "HISS": ["+3", "+1", "0", "−1"], "TASK": ["+3", "+1", "0", "−1"], "r²SCAN": ["+3", "+1", "0", "−1"]}, "passivated": {"HSE06": ["+3", "+1"], "HISS": ["+3", "+1"], "TASK": ["+3", "+1"], "r²SCAN": ["+3", "+1"]}}, "charge_transition_levels_eV": {"bare": {"+3/+2, which are never the lowest together in HSE06": {"HSE06": 1.16, "HISS": 1.6, "TASK": 0.62, "r²SCAN": 0.5}, "+3/+1": {"HSE06": 0.86, "HISS": 1.26, "TASK": 0.3, "r²SCAN": 0.25}, "+2/+1, which are never the lowest together in HSE06": {"HSE06": 0.56, "HISS": 0.92, "TASK": -0.02, "r²SCAN": -0.01}, "+1/0": {"HSE06": 2.71, "HISS": 3.15, "TASK": 2.38, "r²SCAN": 2.13}, "0/−1": {"HSE06": 2.89, "HISS": 3.35, "TASK": 2.46, "r²SCAN": 2.31}}, "passivated": {"+3/+1": {"HSE06": 1.44, "HISS": 1.73, "TASK": 0.94, "r²SCAN": 0.82}, "+1/0, which are never the lowest together in HSE06": {"HSE06": 4.42, "HISS": 5.17, "TASK": 4.45, "r²SCAN": 3.84}, "+1/−1": {"HSE06": 3.65, "HISS": 4.14, "TASK": 3.32, "r²SCAN": 3.07}, "0/−1, which are never the lowest together in HSE06": {"HSE06": 2.87, "HISS": 3.12, "TASK": 2.19, "r²SCAN": 2.29}}}, "agreement_of_the_functionals": {"spread_of_the_binding_energy_at_mid-gap": "0.43 eV, or 5% of HSE06's binding energy", "all_give_the_reaction_with_the_elements_one_sign": true}, "bare_at_mid-gap_in_HSE06": [{"charge": "+1", "net_spin_moment_mu_B": 0, "atoms": [{"atom": "Si211", "bonds_angstrom": {"N276": 1.698, "N275": 1.735, "N151": 1.791}, "bond_angles_degrees": [110.1, 110.7, 115.5], "iao_charge": 1.22, "iao_charge_in_the_clean_stack": 1.47}, {"atom": "Si198", "bonds_angstrom": {"N243": 1.707, "N238": 1.724, "N262": 1.749}, "bond_angles_degrees": [103.1, 106.7, 125.3], "iao_charge": 1.23, "iao_charge_in_the_clean_stack": 1.47}, {"atom": "Ga149", "bonds_angstrom": {"N135": 1.946, "N133": 1.954, "N123": 1.958}, "bond_angles_degrees": [106.2, 109.8, 110.7], "iao_charge": 0.58, "iao_charge_in_the_clean_stack": 0.84}], "distances_across_the_defect_angstrom": {"Si198–Ga149": 2.87, "Si211–Ga149": 2.91, "Si211–Si198": 3.05}, "largest_move_of_a_host_atom_angstrom": {"within 5 Å": 0.14, "beyond": 0.04}, "localised_orbitals": [{"eV": 3.34, "spin": "both", "filling": 0.0, "share_on_the_near_atoms": 0.83, "largest_shares": {"Si211": 0.26, "Si198": 0.21, "Ga149": 0.09, "N276": 0.07}}, {"eV": 4.19, "spin": "both", "filling": 0.0, "share_on_the_near_atoms": 0.4, "largest_shares": {"Ga149": 0.1, "Si198": 0.08, "Si211": 0.05, "N135": 0.04}}], "included_correction_for_periodic_images_eV": 0.12}], "passivated_in_HSE06": [{"charge": "+3", "net_spin_moment_mu_B": 0, "atoms": [{"atom": "H293", "bonds_angstrom": {"N290": 1.038}, "iao_charge": 0.31}, {"atom": "F294", "bonds_angstrom": {"Si198": 1.663, "Ga149": 2.106}, "bond_angles_degrees": [122.4], "iao_charge": -0.47}, {"atom": "Si211", "bonds_angstrom": {"N276": 1.665, "N275": 1.71, "N151": 1.858, "N286": 2.042}, "bond_angles_degrees": [84.6, 107.2, 107.7, 108.4, 116.1, 131.3], "iao_charge": 1.47, "iao_charge_in_the_clean_stack": 1.47}, {"atom": "Si198", "bonds_angstrom": {"F294": 1.663, "N238": 1.7, "N243": 1.705, "N262": 1.722}, "bond_angles_degrees": [100.4, 104.8, 107.4, 108.0, 110.0, 125.6], "iao_charge": 1.59, "iao_charge_in_the_clean_stack": 1.47}, {"atom": "Ga149", "bonds_angstrom": {"N135": 1.889, "N123": 1.89, "N133": 1.893, "F294": 2.106}, "bond_angles_degrees": [93.1, 93.3, 112.4, 114.6, 118.2, 119.1], "iao_charge": 0.94, "iao_charge_in_the_clean_stack": 0.84}], "distances_across_the_defect_angstrom": {"Si198–Ga149": 3.31, "Si211–Si198": 3.98, "Si211–Ga149": 4.16}, "new_bonds_angstrom": {"Ga149–F294": 2.11, "Si198–F294": 1.66, "Si211–N286": 2.04, "N290–H293": 1.04}, "largest_move_of_a_host_atom_angstrom": {"within 5 Å": 1.1, "beyond": 0.3}, "included_correction_for_periodic_images_eV": 0.97}, {"charge": "+1", "net_spin_moment_mu_B": 0, "atoms": [{"atom": "H293", "bonds_angstrom": {"Si211": 1.451}, "iao_charge": -0.18}, {"atom": "F294", "bonds_angstrom": {"Si198": 1.668, "Ga149": 2.204}, "bond_angles_degrees": [114.2], "iao_charge": -0.49}, {"atom": "Si211", "bonds_angstrom": {"H293": 1.451, "N276": 1.7, "N275": 1.743, "N151": 1.807}, "bond_angles_degrees": [100.6, 104.8, 104.9, 110.8, 111.0, 122.1], "iao_charge": 1.28, "iao_charge_in_the_clean_stack": 1.47}, {"atom": "Si198", "bonds_angstrom": {"F294": 1.668, "N238": 1.685, "N243": 1.695, "N262": 1.73}, "bond_angles_degrees": [93.0, 101.8, 110.9, 112.0, 114.8, 120.6], "iao_charge": 1.57, "iao_charge_in_the_clean_stack": 1.47}, {"atom": "Ga149", "bonds_angstrom": {"N135": 1.9, "N133": 1.9, "N123": 1.906, "F294": 2.204}, "bond_angles_degrees": [82.6, 85.8, 114.4, 116.6, 118.3, 134.3], "iao_charge": 0.92, "iao_charge_in_the_clean_stack": 0.84}], "distances_across_the_defect_angstrom": {"Si198–Ga149": 3.26, "Si211–Ga149": 3.43, "Si211–Si198": 3.48}, "new_bonds_angstrom": {"Ga149–F294": 2.2, "Si198–F294": 1.67, "Si211–H293": 1.45}, "largest_move_of_a_host_atom_angstrom": {"within 5 Å": 0.35, "beyond": 0.07}, "localised_orbitals": [{"eV": 4.9, "spin": "both", "filling": 0.0, "share_on_the_near_atoms": 0.51, "largest_shares": {"Ga149": 0.16, "H293": 0.09, "N123": 0.06, "N135": 0.03}}], "included_correction_for_periodic_images_eV": 0.11, "near_atoms_angstrom": {"Si198": [-0.56, 0.0, 0.47], "F294": [0.42, 1.11, -0.3], "N243": [-0.42, -1.59, -0.11], "H293": [1.95, 0.1, 0.02], "N238": [-1.97, 0.72, -0.09], "N262": [-0.26, 0.36, 2.13], "Ga149": [1.33, 0.38, -2.17], "N133": [-0.43, -0.14, -2.66], "Ga147": [-1.8, 1.05, -1.98], "Ga146": [-0.85, -1.91, -1.99], "Si208": [0.48, -2.91, 0.41], "Si211": [2.8, -0.89, 0.66], "N151": [2.16, -2.41, -0.08], "Si200": [-3.38, 0.03, 0.56], "N275": [2.38, -0.8, 2.35], "H156": [0.55, 3.49, 0.81], "N135": [1.81, 2.21, -2.36], "N123": [2.68, -0.9, -2.58], "Ga150": [0.36, 3.47, -1.81], "N155": [-0.19, 3.98, 0.26], "N290": [-3.76, -1.49, -0.05], "N276": [4.37, -0.55, 0.11], "H158": [-2.22, -4.19, 0.43], "Si214": [-4.23, -2.94, 0.7]}}, {"charge": "0", "net_spin_moment_mu_B": 1, "atoms": [{"atom": "H293", "bonds_angstrom": {"N243": 1.027}, "iao_charge": 0.3}, {"atom": "F294", "bonds_angstrom": {"Si198": 1.704}, "iao_charge": -0.52}, {"atom": "Si211", "bonds_angstrom": {"N276": 1.796, "N275": 1.828, "N151": 1.838, "Si198": 2.617, "Ga149": 2.69}, "iao_charge": 0.98, "iao_charge_in_the_clean_stack": 1.47}, {"atom": "Si198", "bonds_angstrom": {"F294": 1.704, "N262": 1.746, "N238": 1.792, "N243": 2.018, "Si211": 2.617}, "iao_charge": 1.24, "iao_charge_in_the_clean_stack": 1.47}, {"atom": "Ga149", "bonds_angstrom": {"N135": 1.971, "N123": 1.972, "N133": 2.006, "Si211": 2.69}, "bond_angles_degrees": [86.3, 106.5, 106.9, 113.8, 120.1, 120.8], "iao_charge": 0.56, "iao_charge_in_the_clean_stack": 0.84}], "distances_across_the_defect_angstrom": {"Si211–Si198": 2.62, "Si211–Ga149": 2.69, "Si198–Ga149": 2.92}, "new_bonds_angstrom": {"Si198–Si211": 2.62, "Si198–F294": 1.7, "N243–H293": 1.03}, "largest_move_of_a_host_atom_angstrom": {"within 5 Å": 0.32, "beyond": 0.09}, "hirshfeld_spins": {"Ga149": 0.23, "Si198": 0.16, "Si211": 0.15, "N123": 0.07}, "hyperfine_couplings_MHz": [{"atom": "Ga149", "isotope": "Ga-69", "isotropic": 2006.8, "principal_values": [1942.7, 1946.2, 2131.4]}, {"atom": "Si198", "isotope": "Si-29", "isotropic": -340.4, "principal_values": [-377.6, -322.3, -321.4]}, {"atom": "Si211", "isotope": "Si-29", "isotropic": 85.1, "principal_values": [60.9, 92.4, 102.0]}, {"atom": "F294", "isotope": "F-19", "isotropic": -25.7, "principal_values": [-54.3, -46.4, 23.7]}], "localised_orbitals": [{"eV": 0.47, "spin": "down", "filling": 1.0, "share_on_the_near_atoms": 0.38, "largest_shares": {"N276": 0.26, "Si211": 0.11, "N261": 0.08, "Si198": 0.07}}, {"eV": 2.83, "spin": "up", "filling": 1.0, "share_on_the_near_atoms": 0.73, "largest_shares": {"Ga149": 0.23, "Si211": 0.15, "Si198": 0.15, "N123": 0.07}}, {"eV": 4.39, "spin": "down", "filling": 0.0, "share_on_the_near_atoms": 0.58, "largest_shares": {"Ga149": 0.18, "Si211": 0.12, "Si198": 0.11, "N123": 0.05}}], "included_correction_for_periodic_images_eV": 0.0}, {"charge": "−1", "net_spin_moment_mu_B": 0, "atoms": [{"atom": "H293", "bonds_angstrom": {"Si198": 1.474}, "iao_charge": -0.18}, {"atom": "F294", "bonds_angstrom": {"Ga150": 1.964, "Ga149": 2.129}, "bond_angles_degrees": [98.2], "iao_charge": -0.53}, {"atom": "Si211", "bonds_angstrom": {"N276": 1.745, "N275": 1.839, "N151": 1.848, "Ga149": 2.544}, "bond_angles_degrees": [92.7, 103.0, 104.0, 104.7, 109.9, 137.2], "iao_charge": 1.03, "iao_charge_in_the_clean_stack": 1.47}, {"atom": "Si198", "bonds_angstrom": {"H293": 1.474, "N243": 1.679, "N238": 1.723, "N262": 1.793}, "bond_angles_degrees": [98.4, 99.1, 101.9, 109.9, 114.2, 132.8], "iao_charge": 1.26, "iao_charge_in_the_clean_stack": 1.47}, {"atom": "Ga149", "bonds_angstrom": {"N135": 2.006, "N133": 2.033, "N123": 2.095, "F294": 2.129, "Si211": 2.544}, "iao_charge": 0.64, "iao_charge_in_the_clean_stack": 0.84}], "distances_across_the_defect_angstrom": {"Si211–Ga149": 2.54, "Si198–Ga149": 3.58, "Si211–Si198": 3.59}, "new_bonds_angstrom": {"Ga149–Si211": 2.54, "Ga149–F294": 2.13, "Ga150–F294": 1.96, "Si198–H293": 1.47}, "largest_move_of_a_host_atom_angstrom": {"within 5 Å": 0.9, "beyond": 0.11}, "localised_orbitals": [{"eV": 1.19, "spin": "both", "filling": 1.0, "share_on_the_near_atoms": 0.52, "largest_shares": {"Si211": 0.22, "N276": 0.21, "Ga149": 0.14, "N123": 0.07}}], "included_correction_for_periodic_images_eV": 0.1}], "hydrogen's_vibrations_in_r²SCAN": {"charge": "+1", "stretches_with_only_that_bond's_atoms_moving_per_cm": [{"bond": "Si211–H293", "length_angstrom": 1.451, "with_H": {"harmonic": 2461, "anharmonic_fundamental": 2421}, "with_D": {"harmonic": 1770, "anharmonic_fundamental": 1749}}]}, "higher_forms_with_the_passivant": {"charge +3": {"r²SCAN": [{"eV_higher": 0.09, "net_spin_moment_mu_B": 0, "new_bonds_angstrom": {"Ga149–F294": 2.13, "Si198–F294": 1.64, "Si211–N286": 2.04, "N243–H293": 1.03}}, {"eV_higher": 0.52, "net_spin_moment_mu_B": 0, "new_bonds_angstrom": {"Ga149–F294": 2.11, "Si198–F294": 1.69, "Si211–N286": 1.91, "N276–H293": 1.03}}, {"eV_higher": 0.78, "net_spin_moment_mu_B": 0, "new_bonds_angstrom": {"Ga149–F294": 2.13, "Si198–F294": 1.66, "Si211–N286": 2.02, "N262–H293": 1.05}}]}, "charge +1": {"HSE06": [{"eV_higher": 0.14, "net_spin_moment_mu_B": 0, "new_bonds_angstrom": {"Si198–H293": 1.5, "Si211–F294": 1.62}}], "r²SCAN": [{"eV_higher": 0.13, "net_spin_moment_mu_B": 0, "new_bonds_angstrom": {"Si198–H293": 1.5, "Si211–F294": 1.63}}, {"eV_higher": 0.74, "net_spin_moment_mu_B": 0, "new_bonds_angstrom": {"Si198–F294": 1.66, "Si211–H293": 1.45, "Si215–N238": 2.03}, "broken_bonds_angstrom": {"Si215–N278": 2.82}}, {"eV_higher": 1.02, "net_spin_moment_mu_B": 0, "new_bonds_angstrom": {"Si198–F294": 1.67, "N243–H293": 1.03}}]}, "charge 0": {"r²SCAN": [{"eV_higher": 0.72, "net_spin_moment_mu_B": 1, "new_bonds_angstrom": {"Ga149–F294": 1.87, "Si198–H293": 1.48}}]}, "charge −1": {"HSE06": [{"eV_higher": 0.08, "net_spin_moment_mu_B": 0, "new_bonds_angstrom": {"Ga142–F294": 2.05, "Ga149–Si198": 2.48, "Ga149–Si211": 2.63, "Ga150–F294": 2.11, "N243–H293": 1.03}}], "r²SCAN": [{"eV_higher": 0.06, "net_spin_moment_mu_B": 0, "new_bonds_angstrom": {"Ga142–F294": 2.05, "Ga149–Si198": 2.46, "Ga149–Si211": 2.62, "Ga150–F294": 2.11, "N243–H293": 1.03}}, {"eV_higher": 0.88, "net_spin_moment_mu_B": 0, "new_bonds_angstrom": {"Ga149–Si211": 2.46, "Si198–Si211": 2.52, "Si198–F294": 1.72, "N243–H293": 1.01}, "broken_bonds_angstrom": {"Si198–N243": 2.47}}]}}, "charges_tried_and_not_held_with_the_passivant": {"r²SCAN": {"+2": "the charge or a change of bonds went elsewhere in the stack"}}, "run_times": ["r²SCAN relaxation in our DFT code, 35 runs (291 to 292 atoms): 60 to 1,268 s each on 16 vCPUs (AMD EPYC, Intel Xeon).", "search of the defect's forms with the learned potential PET-MAD, 4 runs (291 to 293 atoms): 232 to 704 s each on 16 vCPUs (AMD EPYC, Intel Xeon).", "r²SCAN single point with a search for lower states in our DFT code, 7 runs (291 to 292 atoms): 124 to 304 s each on 16 vCPUs (AMD EPYC, Intel Xeon).", "r²SCAN rough single points on the proposed forms in our DFT code, 7 runs (291 to 293 atoms): 73 to 261 s each on 16 vCPUs (AMD EPYC, Intel Xeon 6975P-C, Intel Xeon Platinum 8375C, Intel Xeon Platinum 8488C).", "relaxations with a learned potential, and not DFT, 18 runs (291 to 293 atoms): 5 to 21 s each on one shared H100.", "HSE06 relaxation in our DFT code, 5 runs (291 to 292 atoms): 331 to 752 s each on 16 vCPUs (AMD EPYC, Intel Xeon).", "HSE06 single point with a search for lower states in our DFT code (292 atoms): 599 s on 32 vCPUs (AMD EPYC).", "HSE06 relaxation in our DFT code, 4 runs (291 atoms): 24 to 31 s each on one H200.", "HSE06 single point with a search for lower states in our DFT code, 5 runs (291 atoms): 36 to 48 s each on one H200.", "HISS single point with a search for lower states in our DFT code, 5 runs (291 atoms): 49 to 68 s each on one H200.", "HISS single point with a search for lower states in our DFT code (292 atoms): 620 s on 32 vCPUs (AMD EPYC).", "TASK single point with a search for lower states in our DFT code, 6 runs (291 to 292 atoms): 135 to 357 s each on 16 vCPUs (AMD EPYC, Intel Xeon).", "r²SCAN relaxation in our DFT code, 23 runs (293 atoms): 11 to 42 s each on one H100.", "r²SCAN single point with a search for lower states in our DFT code, 4 runs (293 atoms): 13 to 20 s each on one H100.", "HSE06 relaxation in our DFT code, 6 runs (293 atoms): 16 to 37 s each on one H100.", "HSE06 single point with a search for lower states in our DFT code, 4 runs (293 atoms): 40 to 49 s each on one H100.", "HISS single point with a search for lower states in our DFT code, 4 runs (293 atoms): 54 to 105 s each on one H100.", "TASK single point with a search for lower states in our DFT code, 4 runs (293 atoms): 14 to 20 s each on one H100.", "r²SCAN displacements of hydrogen in our DFT code (293 atoms): 386 s on 16 vCPUs (Intel Xeon 6975P-C)."]}